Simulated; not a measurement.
{"material": "amorphous Sn₅₈Zn₄₂ oxide", "family": "amorphous oxide semiconductors", "design": {"base": "Zn", "second": "Sn", "second_percent": 58, "third": null, "third_percent": 0, "fourth": null, "fourth_percent": 0}, "nominal_atomic_percent": {"O": 61.24, "Sn": 22.48, "Zn": 16.28}, "method": "One cell of this glass, which learned potentials quenched from the melt and DFT then relaxed. One cell's values scatter about the glass's. Springs kept the hot anions from pairing. So fast a quench leaves more disorder than a real glass has, and the composition may really crystallise or unmix. VASP then calculated the cells in r²SCAN+rVV10 at one k-point, without spin. A cell counts as relaxed if no force is over 0.15 eV/Å. A learned potential proposes how the ions follow a strain or a field, and directions in which it slides are pinned. That can leave one cell's modulus a fifth too high. The moduli are Voigt's averages, an upper bound. Neighbours are counted within 1.32 times the cation's usual distance to its three nearest anions, and their means are over the cations. The mean bond length averages each kind of bond's median. The formation energy is from the elements' crystals and molecules, whose runs had their own cutoff and k-meshes, with no correction. The electrons' responses are plain r²SCAN's. The spectrum is of independent electrons on a finer mesh, with the empty bands raised by HSE06's shift. Tauc's line is fitted where α is 30,000 to 200,000 per cm, and no gap is given where it ends well below the cells' lowest transitions. The index is at 633 nm, from ε∞ in a finite field, with that spectrum's dispersion.", "check_against_measurements": {"summary": "Against measurements on dense films and bulk glasses of oxides and oxynitrides, this method's mean error, and its root-mean-square error in a change, were: density 1% low and 5% (45 cases); Young's modulus 18% low and 21% (29 cases); index 1% high and 3% (34 cases); dielectric constant κ 3% low and 37% (76 cases); Tauc gap 13% low and 23% (31 cases, and 1 with no value). Over amorphous materials of all sorts, they were 1% high and 2% for 50 bond lengths, and 1% high and 13% for 53 coordination numbers. No formation energy or thermal conductivity was compared.", "properties": {"density": {"bar": "met", "least_change_taken_as_resolved": "12%"}, "Young's modulus": {"bar": "missed, with an error in a change of 21% (23% among films), against a bar of 11% and 64% for predicting no change", "least_change_taken_as_resolved": "26%"}, "refractive index": {"bar": "missed, with an error in a change of 4.1% among films, against a bar of 3.5% and 19% for predicting no change", "least_change_taken_as_resolved": "7%"}, "dielectric constant κ": {"bar": "missed, with an error in a change of 37% (45% among films), against a bar of 15% and 90% for predicting no change", "least_change_taken_as_resolved": "57%"}, "mean bond length": {"bar": "missed, with an error in a change of 2.7% among films, against a bar of 2% and 22% for predicting no change", "least_change_taken_as_resolved": "4%"}, "mean coordination number": {"bar": "missed, with an error in a change of 13% (15% among films), against a bar of 10% and 69% for predicting no change", "least_change_taken_as_resolved": "17%"}}}, "atoms_in_the_cell": {"O": 62, "Sn": 23, "Zn": 16}, "density_g_per_cm3": 6.366, "youngs_modulus_gpa": 121.726, "mean_coordination": 5.282, "mean_bond_length_angstrom": 2.044, "formation_energy_ev_per_atom": -1.705, "bulk_modulus_gpa": 115.128, "shear_modulus_gpa": 45.977, "failures": [], "structure_from_the_learned_potential": {"cubic_cell_side_angstrom": 10.763, "positions_angstrom": {"O": [[9.236, 10.561, 4.693], [6.111, 9.965, 6.107], [1.006, 0.748, 6.553], [4.125, 5.058, 2.427], [9.094, 2.048, 6.141], [6.635, 9.796, 9.175], [1.357, 10.409, 0.701], [6.948, 9.239, 1.35], [1.901, 6.137, 10.198], [9.839, 5.601, 10.144], [5.382, 7.295, 6.996], [4.112, 0.37, 3.951], [8.452, 7.151, 1.374], [8.48, 10.521, 7.421], [0.179, 0.768, 9.107], [0.714, 3.776, 9.011], [6.661, 5.38, 1.784], [1.019, 0.301, 3.494], [3.148, 8.842, 6.261], [8.709, 3.004, 8.823], [10.419, 6.559, 7.914], [4.042, 8.999, 9.358], [6.45, 1.962, 6.718], [9.682, 10.288, 1.705], [8.124, 7.919, 6.424], [7.707, 8.554, 3.83], [6.376, 2.591, 1.648], [8.701, 3.765, 0.815], [1.16, 2.778, 4.343], [2.519, 8.559, 2.821], [2.825, 1.115, 9.594], [0.641, 2.375, 1.082], [1.619, 8.614, 8.653], [0.64, 4.992, 2.05], [5.089, 8.387, 3.695], [7.921, 5.021, 7.258], [0.796, 5.975, 4.269], [9.009, 5.349, 3.432], [7.214, 7.089, 9.225], [9.332, 2.717, 3.56], [6.485, 4.583, 9.974], [2.906, 3.292, 7.655], [6.592, 3.604, 4.216], [10.526, 4.596, 6.231], [9.554, 8.699, 9.587], [5.342, 4.527, 6.594], [0.401, 8.335, 5.932], [4.165, 3.044, 4.675], [10.36, 8.204, 3.385], [5.215, 7.298, 0.872], [6.438, 6.318, 4.364], [3.7, 3.841, 10.524], [4.505, 10.552, 0.855], [6.933, 0.862, 3.828], [5.742, 1.795, 9.708], [3.647, 2.161, 2.016], [8.509, 0.958, 10.584], [2.398, 6.133, 7.357], [4.084, 0.822, 7.209], [0.318, 7.819, 0.924], [3.312, 6.01, 4.731], [4.383, 6.002, 9.093]], "Sn": [[6.378, 8.109, 5.366], [0.342, 7.3, 9.71], [4.955, 5.25, 0.568], [0.783, 9.42, 2.343], [10.565, 4.202, 4.162], [7.629, 0.558, 5.739], [10.176, 6.596, 2.29], [4.088, 1.78, 0.118], [3.551, 7.703, 7.933], [7.833, 3.805, 2.625], [4.484, 2.675, 6.646], [6.639, 7.399, 2.483], [5.248, 1.885, 3.299], [6.204, 5.703, 8.099], [8.076, 8.709, 8.248], [2.573, 4.748, 8.979], [9.737, 4.64, 8.215], [4.966, 4.969, 4.455], [0.769, 6.426, 6.224], [5.534, 9.091, 10.678], [10.682, 1.223, 4.934], [7.454, 2.633, 10.419], [10.474, 0.84, 0.271]], "Zn": [[2.366, 10.027, 9.869], [7.591, 3.51, 6.099], [9.386, 1.288, 8.147], [1.59, 1.842, 8.212], [4.167, 10.426, 5.691], [7.981, 5.82, 10.727], [4.031, 9.773, 2.598], [8.776, 8.966, 0.563], [0.051, 4.062, 0.345], [1.802, 1.901, 2.62], [2.352, 5.559, 2.957], [8.077, 10.345, 2.883], [5.704, 0.425, 8.216], [1.249, 9.679, 6.967], [9.447, 8.601, 5.057], [3.233, 7.903, 4.483]]}}, "structure_relaxed_by_dft": {"cubic_cell_side_angstrom": 10.754, "positions_angstrom": {"O": [[9.227, 10.553, 4.68], [6.106, 9.962, 6.102], [0.997, 0.757, 6.548], [4.12, 5.045, 2.424], [9.089, 2.06, 6.126], [6.643, 9.789, 9.17], [1.36, 10.392, 0.701], [6.948, 9.233, 1.358], [1.912, 6.143, 10.192], [9.83, 5.604, 10.134], [5.375, 7.294, 6.993], [4.098, 0.365, 3.938], [8.442, 7.139, 1.38], [8.48, 10.512, 7.408], [0.186, 0.759, 9.1], [0.715, 3.779, 9.007], [6.648, 5.371, 1.787], [1.024, 0.297, 3.49], [3.138, 8.83, 6.257], [8.7, 3.003, 8.807], [10.413, 6.564, 7.908], [4.059, 9.012, 9.336], [6.443, 1.96, 6.71], [9.672, 10.281, 1.707], [8.113, 7.903, 6.425], [7.698, 8.545, 3.836], [6.358, 2.58, 1.631], [8.691, 3.763, 0.807], [1.158, 2.781, 4.336], [2.508, 8.527, 2.814], [2.823, 1.126, 9.598], [0.627, 2.37, 1.09], [1.63, 8.603, 8.645], [0.631, 4.98, 2.047], [5.08, 8.375, 3.688], [7.918, 5.032, 7.253], [0.78, 5.97, 4.268], [8.991, 5.338, 3.429], [7.212, 7.091, 9.222], [9.32, 2.707, 3.543], [6.473, 4.579, 9.955], [2.91, 3.293, 7.651], [6.581, 3.598, 4.208], [10.519, 4.583, 6.235], [9.56, 8.706, 9.581], [5.337, 4.525, 6.599], [0.393, 8.333, 5.942], [4.154, 3.032, 4.68], [10.35, 8.192, 3.388], [5.212, 7.296, 0.869], [6.426, 6.307, 4.366], [3.704, 3.841, 10.513], [4.51, 10.546, 0.852], [6.917, 0.863, 3.824], [5.739, 1.795, 9.68], [3.646, 2.157, 2.012], [8.5, 0.955, 10.58], [2.397, 6.123, 7.351], [4.061, 0.815, 7.198], [0.314, 7.81, 0.927], [3.3, 5.999, 4.733], [4.379, 6.007, 9.09]], "Sn": [[6.371, 8.1, 5.366], [0.348, 7.302, 9.707], [4.946, 5.258, 0.565], [0.778, 9.407, 2.342], [10.542, 4.196, 4.17], [7.625, 0.561, 5.731], [10.167, 6.586, 2.293], [4.104, 1.784, 0.118], [3.547, 7.698, 7.936], [7.82, 3.794, 2.616], [4.484, 2.669, 6.649], [6.636, 7.388, 2.488], [5.236, 1.881, 3.296], [6.2, 5.706, 8.094], [8.085, 8.707, 8.243], [2.574, 4.743, 8.975], [9.728, 4.643, 8.208], [4.951, 4.96, 4.452], [0.77, 6.425, 6.22], [5.541, 9.087, 10.669], [10.676, 1.221, 4.92], [7.448, 2.626, 10.397], [10.469, 0.832, 0.269]], "Zn": [[2.375, 10.023, 9.861], [7.589, 3.518, 6.095], [9.397, 1.291, 8.123], [1.597, 1.839, 8.205], [4.153, 10.41, 5.676], [7.974, 5.803, 10.726], [4.014, 9.754, 2.586], [8.774, 8.95, 0.568], [0.062, 4.057, 0.334], [1.806, 1.909, 2.612], [2.344, 5.555, 2.952], [8.06, 10.335, 2.872], [5.686, 0.4, 8.196], [1.268, 9.681, 6.954], [9.434, 8.592, 5.055], [3.228, 7.896, 4.481]]}}, "run_times": ["melt and quench on the learned potential PET-MAD-S 1.6 (with VASP's single points, to correct its pressure), 6 runs (98 to 101 atoms): 2,554 to 4,328 s each on 16 vCPUs (AMD EPYC).", "r²SCAN+rVV10 relaxation in VASP, 6 runs (98 to 101 atoms): 590 to 999 s each on 16 vCPUs (AMD EPYC, Intel Xeon).", "r²SCAN response to a field in VASP, 4 runs (98 atoms): 1,805 to 3,528 s each on 16 vCPUs (AMD EPYC, Intel Xeon).", "r²SCAN+rVV10 force constants in VASP, 4 runs (98 atoms): 1,539 to 3,393 s each on 16 vCPUs (AMD EPYC, Intel Xeon).", "r²SCAN+rVV10 elastic constants in VASP, 6 runs (98 to 101 atoms): 2,447 to 3,432 s each on 16 vCPUs (AMD EPYC).", "HSE06 levels in VASP, 4 runs (98 atoms): 279 to 359 s each on 16 vCPUs (AMD EPYC).", "r²SCAN optical spectrum in VASP, 4 runs (98 atoms): 1,275 to 2,646 s each on 16 vCPUs (AMD EPYC)."]}